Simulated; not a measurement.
{"material": "amorphous SiO₂/largely crystalline HfO₂ with an oxide layer of 75% Ce and 25% Eu", "family": "dipole layers between amorphous silica and largely crystalline hafnia", "design": {"dopant": "Eu", "codopant": "Ce", "share": 75}, "added_cations_1e14_per_cm2": {"Ce": 5.44, "Eu": 1.81}, "method": "Learned potentials made this structure. NEP89 quenched the two films, and PET-MAD relaxed them, and then, with every mass set to 25 u, melted the middle of the stack at 5000 K, held it at 3200 K for 4.5 ps, cooled it to 1400 K in 9 ps and then to 100 K, and relaxed it. r²SCAN in VASP at 420 eV (PAW, Γ point, dipole correction) then relaxed it for up to 12 steps, towards 0.12 eV/Å. Atoms tagged 0 stayed where the potentials put them, and those tagged 2 moved as one body. A threshold shift is the vacuum step of a blank, which is the same stack with a layer of HfO₂, less this stack's. The learned potential is poor for open 4f shells, so it melted Y in place of Eu, and only the DFT relaxation tells the two apart. There Eu is trivalent, with its 4f electrons held in the core, so their levels are left out of the gap. Our DFT code has no PAW file of Eu, Gd or Yb with 4f in the core, so VASP calculated these cells. The undoped ones are our DFT code's.", "check_against_measurements": "This method missed its check: for six elements, differences between mean shifts were 0.32 V off, where 0.25 was allowed and predicting no change gives 0.44. That supports a large change's direction, and not its size. The other quantities are unchecked. No measured shift was compared for Ce. No measured shift was compared for Eu.", "limits": "There is no silicon channel, gate metal or fixed charge, and the layer was put at the interface by hand. The potentials have no explicit long-range electrostatics. PET-MAD's energies favour large dipoles more than r²SCAN's do, so it probably exaggerates differences between layers. The slab's free faces can set its gap. The melt's height is fixed by an assumed volume for each oxide, which the added thickness mostly repeats.", "note": "This is one small glass. Its step scatters from glass to glass by 0.6 to 1.2 V, depending on the layer, so only the mean of many is a prediction. A state's shares are of its weight inside VASP's PAW spheres, and another division would give other shares.", "zero_of_the_shifts": "The blank only adds HfO₂ to HfO₂, which should shift nothing, yet its vacuum step lies 0.26 ± 0.05 V from that of the stack with no layer, for an unknown cause. So the zero of these shifts is unsure by about that much, and those from the blank were mostly more negative than the measured ones.", "threshold_shift_of_all_cells_V": {"mean": -0.483, "standard_error": 0.062, "cells": 123, "mean_from_the_stack_with_no_layer": -0.203}, "r2SCAN": {"vacuum_step_hafnia_less_silica_eV": -2.194, "slab_gap_eV": 1.282, "highest_filled_state_shares": {"O": 0.92, "Si": 0.01, "Hf": 0.0, "Eu": 0.05, "Ce": 0.03}, "lowest_empty_state_shares": {"O": 0.01, "Si": 0.0, "Hf": 0.0, "Eu": 0.0, "Ce": 0.98}, "threshold_shift_V": 0.267, "largest_force_left_eV_per_angstrom": 0.196, "dopants": {"Ce": {"effective_coordination_number": 4.74, "oxygen_bond_angstrom": 2.209, "share_of_its_oxygens_on_Si": 0.09, "share_of_its_oxygens_on_Hf": 0.7}, "Eu": {"effective_coordination_number": 4.65, "oxygen_bond_angstrom": 2.253, "share_of_its_oxygens_on_Si": 0.4, "share_of_its_oxygens_on_Hf": 0.4}}, "Si_O_Si_bridges": 45, "oxygens_on_one_Si": 6, "O_O_bonds": 0}, "structure_from_the_learned_potentials": {"cell_angstrom": [10.5, 10.5, 30.0], "elements": "O O O O Si O O Si Si Si O O Si O O O O Si Si O O O O O Si Si O Si O O O O O Si Si Si O Si Si Si Si O O O O O O Si O O O O O O O O O O Si Si Si O O Si O O Si O O O Si O O O O O Hf O O Hf O O O O Hf O O O O O O O Hf O Hf O Hf O O Hf O O Hf Hf Hf Hf O Hf Hf O O Hf O O Hf O O O O O O Hf Hf O Hf O O O O O Hf Hf Hf O O Hf O Hf O O Hf O O O O O O O O O Eu Ce Ce O O O Ce O Eu O O O O Ce O Ce Ce", "tags": "10110100000110001001000101100101011111111000110110010101111011101001000121111222212212211111221112221112111221121212212121112112121222221221122211111111111111111111111", "positions_angstrom": [[2.524, 6.878, 10.401], [8.428, 9.501, 7.632], [1.261, 2.624, 9.802], [0.182, 6.367, 13.067], [6.46, 1.243, 6.156], [7.303, 5.22, 14.263], [7.334, 5.438, 5.873], [0.918, 10.482, 6.67], [5.293, 10.36, 8.4], [8.407, 6.592, 6.331], [3.147, 2.494, 6.239], [8.946, 4.606, 12.257], [6.562, 7.892, 11.229], [2.041, 4.934, 6.209], [6.105, 4.55, 8.123], [6.341, 0.931, 7.748], [5.289, 10.429, 9.99], [0.314, 2.493, 8.483], [7.405, 8.448, 8.328], [1.834, 10.146, 10.254], [0.814, 1.424, 7.392], [8.409, 8.034, 5.501], [5.873, 8.886, 7.939], [4.561, 5.167, 10.331], [0.693, 5.272, 7.077], [5.292, 10.377, 11.615], [5.593, 1.376, 12.178], [3.574, 0.929, 6.284], [9.287, 2.164, 8.876], [5.382, 2.8, 9.94], [3.861, 0.274, 7.76], [3.814, 10.003, 12.087], [2.281, 0.068, 5.772], [0.552, 9.528, 9.479], [3.774, 6.596, 14.172], [10.465, 5.129, 12.117], [4.668, 5.475, 14.937], [1.033, 6.648, 9.825], [9.111, 1.335, 10.27], [7.468, 5.094, 12.661], [2.27, 10.407, 11.817], [7.872, 6.982, 7.823], [10.147, 10.115, 5.721], [5.003, 0.852, 5.486], [6.398, 9.271, 12.124], [0.233, 8.034, 9.967], [0.218, 3.897, 7.742], [6.327, 2.478, 11.232], [2.137, 1.525, 12.055], [9.927, 5.966, 6.306], [1.153, 6.205, 8.304], [5.033, 7.615, 10.754], [7.592, 0.254, 5.495], [1.395, 9.551, 12.809], [3.555, 4.084, 8.25], [7.599, 1.597, 10.716], [3.7, 6.195, 12.603], [6.572, 3.86, 12.036], [1.01, 2.493, 11.428], [6.264, 4.364, 6.491], [3.937, 6.466, 11.034], [9.708, 10.367, 9.888], [0.176, 5.518, 10.554], [4.898, 4.13, 9.163], [10.017, 1.853, 11.51], [6.743, 2.852, 6.041], [3.355, 4.049, 6.624], [1.003, 3.86, 12.294], [0.94, 9.397, 7.874], [4.732, 4.597, 5.935], [8.635, 9.6, 6.023], [7.468, 8.32, 9.947], [4.583, 9.48, 22.699], [8.371, 9.487, 18.885], [0.668, 0.771, 20.65], [3.227, 5.929, 18.884], [9.662, 0.728, 19.208], [7.352, 0.734, 24.458], [2.054, 9.478, 22.493], [0.812, 2.48, 24.081], [7.351, 7.736, 24.47], [9.399, 0.656, 17.092], [7.351, 4.229, 24.465], [4.908, 4.234, 24.507], [4.408, 0.669, 19.068], [4.908, 7.728, 24.51], [4.587, 2.482, 22.694], [2.312, 6.386, 14.901], [0.429, 2.339, 18.694], [8.427, 4.189, 20.782], [3.211, 4.222, 20.817], [9.474, 7.848, 17.058], [6.056, 2.481, 24.087], [9.83, 9.48, 22.702], [2.278, 6.533, 16.97], [7.981, 4.022, 16.869], [7.051, 2.443, 20.473], [4.909, 0.733, 24.51], [7.302, 5.989, 22.509], [6.055, 9.48, 24.091], [7.116, 6.57, 11.99], [3.223, 7.71, 20.814], [1.787, 9.52, 20.398], [0.806, 5.981, 24.083], [1.803, 2.521, 20.321], [4.501, 7.723, 19.15], [10.042, 9.532, 15.005], [3.468, 7.731, 22.978], [6.051, 5.982, 24.091], [0.685, 7.755, 20.578], [0.694, 4.318, 20.328], [8.715, 7.732, 22.992], [8.427, 0.724, 20.875], [7.301, 9.482, 22.505], [7.155, 5.952, 20.381], [4.585, 5.983, 22.691], [10.164, 4.234, 24.512], [5.896, 0.641, 20.591], [2.105, 7.734, 24.457], [5.72, 2.378, 18.892], [9.831, 5.984, 22.697], [1.819, 6.028, 20.364], [7.016, 9.445, 20.385], [4.1, 7.457, 17.133], [3.471, 4.232, 22.975], [8.467, 7.733, 20.828], [0.44, 9.593, 18.775], [2.058, 2.483, 22.493], [5.957, 7.702, 20.592], [2.105, 4.228, 24.45], [4.57, 4.223, 19.135], [3.473, 0.731, 22.976], [8.719, 4.233, 22.99], [10.164, 0.732, 24.51], [9.834, 2.484, 22.698], [0.81, 9.478, 24.082], [1.746, 8.458, 16.284], [8.722, 0.732, 22.987], [2.104, 0.729, 24.446], [3.174, 2.566, 18.784], [9.72, 7.792, 19.066], [2.055, 5.987, 22.497], [10.162, 7.729, 24.514], [7.307, 2.487, 22.504], [5.638, 9.439, 18.659], [2.018, 4.494, 16.847], [8.546, 6.054, 18.892], [6.694, 0.327, 15.932], [4.253, 0.879, 16.986], [3.183, 0.787, 20.775], [0.907, 8.013, 14.091], [8.278, 9.296, 16.239], [6.386, 5.72, 16.144], [0.734, 6.352, 18.46], [8.291, 2.31, 18.86], [4.174, 8.141, 14.36], [6.93, 2.222, 16.932], [5.927, 4.221, 20.617], [4.834, 9.274, 16.047], [6.622, 7.884, 16.026], [3.14, 9.466, 18.904], [5.79, 5.951, 18.747], [5.085, 3.864, 17.015], [0.905, 10.353, 16.514], [1.808, 1.51, 15.573], [3.133, 2.881, 16.262], [9.724, 4.221, 18.625]]}, "structure_after_r2SCAN": {"cell_angstrom": [10.5, 10.5, 30.0], "elements": "O O O O Si O O Si Si Si O O Si O O O O Si Si O O O O O Si Si O Si O O O O O Si Si Si O Si Si Si Si O O O O O O Si O O O O O O O O O O Si Si Si O O Si O O Si O O O Si O O O O O Hf O O Hf O O O O Hf O O O O O O O Hf O Hf O Hf O O Hf O O Hf Hf Hf Hf O Hf Hf O O Hf O O Hf O O O O O O Hf Hf O Hf O O O O O Hf Hf Hf O O Hf O Hf O O Hf O O O O O O O O O Eu Ce Ce O O O Ce O Eu O O O O Ce O Ce Ce", "tags": "10110100000110001001000101100101011111111000110110010101111011101001000121111222212212211111221112221112111221121212212121112112121222221221122211111111111111111111111", "positions_angstrom": [[2.488, 6.873, 10.426], [8.428, 9.501, 7.632], [1.245, 2.609, 9.815], [0.06, 6.246, 13.15], [6.46, 1.243, 6.156], [7.368, 5.138, 14.268], [7.334, 5.438, 5.873], [0.918, 10.482, 6.67], [5.293, 10.36, 8.4], [8.407, 6.592, 6.331], [3.147, 2.494, 6.239], [8.878, 4.533, 12.164], [6.531, 7.86, 11.231], [2.041, 4.934, 6.209], [6.105, 4.55, 8.123], [6.341, 0.931, 7.748], [5.289, 10.423, 9.991], [0.314, 2.493, 8.483], [7.405, 8.448, 8.328], [1.782, 10.112, 10.264], [0.814, 1.424, 7.392], [8.409, 8.034, 5.501], [5.873, 8.886, 7.939], [4.564, 5.168, 10.326], [0.693, 5.272, 7.077], [5.262, 10.34, 11.604], [5.563, 1.334, 12.195], [3.574, 0.929, 6.284], [9.287, 2.164, 8.876], [5.349, 2.79, 9.949], [3.861, 0.274, 7.76], [3.781, 9.962, 12.063], [2.281, 0.068, 5.772], [0.509, 9.507, 9.462], [3.769, 6.488, 14.157], [10.402, 5.065, 12.112], [4.792, 5.479, 14.902], [1.007, 6.637, 9.822], [9.078, 1.312, 10.25], [7.43, 5.039, 12.644], [2.234, 10.364, 11.812], [7.872, 6.982, 7.823], [10.147, 10.115, 5.721], [5.003, 0.852, 5.486], [6.369, 9.241, 12.127], [0.19, 8.014, 9.957], [0.218, 3.897, 7.742], [6.284, 2.443, 11.235], [2.101, 1.479, 12.066], [9.927, 5.966, 6.306], [1.153, 6.205, 8.304], [4.988, 7.603, 10.797], [7.592, 0.254, 5.495], [1.376, 9.508, 12.829], [3.555, 4.084, 8.25], [7.572, 1.593, 10.718], [3.647, 6.094, 12.596], [6.496, 3.809, 12.086], [0.977, 2.444, 11.428], [6.264, 4.364, 6.491], [3.901, 6.438, 11.034], [9.66, 10.341, 9.859], [0.168, 5.512, 10.58], [4.898, 4.13, 9.163], [9.993, 1.788, 11.508], [6.743, 2.852, 6.041], [3.355, 4.049, 6.624], [0.941, 3.808, 12.297], [0.94, 9.397, 7.874], [4.732, 4.597, 5.935], [8.635, 9.6, 6.023], [7.438, 8.282, 9.954], [4.687, 9.322, 22.684], [8.462, 9.34, 18.896], [0.77, 0.615, 20.665], [3.323, 5.771, 18.9], [9.761, 0.589, 19.238], [7.456, 0.576, 24.444], [2.158, 9.32, 22.478], [0.916, 2.322, 24.066], [7.455, 7.578, 24.455], [9.42, 0.567, 17.137], [7.455, 4.071, 24.45], [5.012, 4.076, 24.492], [4.484, 0.508, 19.081], [5.012, 7.57, 24.495], [4.691, 2.324, 22.679], [2.354, 6.194, 14.954], [0.544, 2.18, 18.732], [8.531, 4.039, 20.79], [3.326, 4.069, 20.818], [9.442, 7.634, 17.078], [6.16, 2.323, 24.072], [9.934, 9.322, 22.687], [2.35, 6.391, 17.0], [8.16, 3.954, 16.921], [7.129, 2.276, 20.463], [5.014, 0.575, 24.495], [7.407, 5.831, 22.494], [6.159, 9.322, 24.076], [7.061, 6.529, 12.016], [3.327, 7.522, 20.828], [1.865, 9.363, 20.404], [0.91, 5.823, 24.068], [1.913, 2.375, 20.331], [4.6, 7.567, 19.177], [10.101, 9.463, 15.113], [3.572, 7.572, 22.963], [6.155, 5.823, 24.076], [0.784, 7.609, 20.575], [0.82, 4.171, 20.334], [8.82, 7.574, 22.977], [8.516, 0.568, 20.871], [7.405, 9.324, 22.49], [7.25, 5.799, 20.391], [4.689, 5.824, 22.676], [10.268, 4.076, 24.497], [5.984, 0.493, 20.591], [2.209, 7.576, 24.442], [5.829, 2.178, 18.827], [9.936, 5.826, 22.682], [1.927, 5.884, 20.378], [7.102, 9.295, 20.392], [4.19, 7.266, 17.155], [3.575, 4.074, 22.96], [8.564, 7.596, 20.825], [0.515, 9.457, 18.777], [2.162, 2.325, 22.478], [6.059, 7.553, 20.598], [2.209, 4.069, 24.435], [4.671, 4.083, 19.126], [3.577, 0.573, 22.961], [8.823, 4.075, 22.975], [10.269, 0.574, 24.495], [9.938, 2.326, 22.683], [0.914, 9.32, 24.068], [1.803, 8.318, 16.371], [8.826, 0.574, 22.972], [2.209, 0.57, 24.432], [3.296, 2.442, 18.809], [9.813, 7.647, 19.075], [2.159, 5.829, 22.482], [10.266, 7.571, 24.499], [7.411, 2.328, 22.489], [5.72, 9.291, 18.674], [2.128, 4.355, 16.909], [8.658, 5.9, 18.949], [6.678, 0.291, 16.088], [3.979, 0.632, 17.017], [3.283, 0.642, 20.759], [0.946, 7.9, 14.118], [8.31, 9.183, 16.357], [6.473, 5.65, 16.154], [0.819, 6.206, 18.486], [8.41, 2.197, 18.892], [4.029, 8.066, 14.328], [7.173, 2.146, 16.932], [6.033, 4.043, 20.579], [4.78, 9.142, 16.059], [6.649, 7.809, 16.008], [3.248, 9.269, 18.965], [5.89, 5.812, 18.771], [5.215, 3.763, 17.007], [0.98, 10.302, 16.507], [1.68, 1.579, 15.631], [3.234, 2.728, 16.327], [9.836, 4.089, 18.663]]}, "run_times": ["melt and quench of 2 cells with the learned potential PET-MAD, 64 runs (167 atoms): 2,068 to 5,262 s each on 4 vCPUs (AMD EPYC, Intel Xeon).", "r²SCAN relaxation in VASP, 128 runs (167 atoms): 1,281 to 13,931 s each on 16 vCPUs (AMD EPYC, Intel Xeon).", "HSE06 single point in VASP, 4 runs (167 atoms): 1,666 to 3,541 s each on 16 vCPUs (AMD EPYC, Intel Xeon)."]}